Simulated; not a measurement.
{"fragment": "CH3", "formula": "CH3", "covered_by": "PF3*, 3 in the cell, or 3.1 a nm²", "face": "CsCl-type RuSi(110)", "about": "Part of a network of reactions for the thermal atomic layer deposition of RuSi on itself. The slab was cut from the crystal at rev-vdW-DF2's lattice (a = 2.931 Å), and is 6.3 Å thick, with its lowest 50% of atoms held and Ru and Si outermost. In rev-vdW-DF2 it had the lowest surface energy of 8 endings of 5 low-index faces that aren't polar, each in its smallest cell, at chemical potentials midway between those of the film's equilibria with its two neighbouring solids. In rev-vdW-DF2's tests of this slab with Cl, CO and an adatom, a finer k-mesh than the energies' moved an energy of adsorption by up to 0.03 eV (1.5%), a wider cell (where the site was the same) by 0.02 eV (1.1%), and more held layers by 0.04 eV (2.2%), where the percentages are of those energies' mean size. The film is taken to be this form of the crystal, though it may grow in another, or be amorphous.", "method": "Plane-wave PAW DFT in our DFT code. rev-vdW-DF2 made the structures and vibrations, from starts that learned potentials proposed, and r²SCAN+rVV10, optB88-vdW and RPBE are single points on those structures. optB88-vdW is close kin to rev-vdW-DF2, so their agreement shows little. RPBE has no dispersion, so it binds large fragments too weakly, to the slab and to each other. A star marks what is adsorbed. Energies are electronic, with no zero-point energy unless they say so. PET-MAD ran with D3 dispersion. The slab is Ru32Si32, with its lowest 32 atoms held, in a cell of 0.97 nm² by 22.5 Å, with a dipole correction. Its k-mesh is 2×2 shifted for structures and 3×3 for energies, which are extrapolated from a Gaussian smearing of 0.2 eV. Each energy had a search for lower electronic states. rev-vdW-DF2's also tested for a magnet, and the other methods have spin only where it found one. In a bond or a structure the slab's atoms are marked (s) and the layer's (l), and z is from the slab's highest atom under the layer alone. Atoms count as bonded within 1.22 times the sum of their covalent radii plus 0.1 Å, and hollows of different stacking aren't told apart. Wavenumbers are with the slab held still, so by the reduced mass the stretch of a bond to one of its atoms is too low, by up to about half where that atom is much the lighter. The layer is held still too, so the stretch of a heavy atom's bond to one of its light atoms can be several times too low. The layer's copies are spectators, and whatever the equation names is added to them. Every structure has that same count, which stay whole on the slab but are arranged anew, and its energy is taken against the layer alone, as its own search arranged it, which needn't be the lowest way. What is added can squeeze the spectators into the rest of a small cell, which can cost more than on a wide face at this coverage. Only a metal atom that is added, bare or in a complex, may bond to spectators, and not if one of its ligands is their like. Any other bond to one counts as another species, and so as another step. Whether such a layer would form, or last at a process's temperature, isn't tested here.", "the_layer_alone_in_rev-vdW-DF2": {"copies_by_their_bonds": {"P to 1 Ru": 3}}, "known_errors": ["Against 9 binding energies of H, O and small molecules on Ru, Rh and Ir, derived from measurements, the mean absolute error was 0.33 eV (29% of the mean size) in rev-vdW-DF2, 0.49 (43%) in r²SCAN+rVV10, 0.33 (29%) in optB88-vdW and 0.29 (25%) in RPBE. In rev-vdW-DF2, all of them were too strong. RPBE's error is mostly that of NH₃ and two alkanes, which it binds too weakly or not at all. In rev-vdW-DF2, 7 differences between them of over 0.2 eV (0.61 on average) were 25% off, and 100% had the right sign. So rev-vdW-DF2 missed our pass mark (0.2 eV and 25%, with differences under 50% off and 85% right in sign). Trends between faces are barely tested. No measured case had a halogen, a precursor or a large ligand, or was on Mo or a compound.", "That check is of clean faces. Among spectators only two values were checked, water's binding among O on Ru and CO's barrier to burning among O on Rh (with 0.44 of a layer, against the measured 0.5), and the mean absolute error was 0.18 eV (20% of the mean size) in rev-vdW-DF2, 0.33 (37%) in r²SCAN+rVV10, 0.18 (21%) in optB88-vdW and 0.27 (30%) in RPBE. These are too few for a pass.", "A lower arrangement may exist. A fragment that is no step's reactant has seldom had such a start.", "Of 161 random states and tops on covered faces, a search twice as long from another seed found one lower by over 0.1 eV for 29 (18%), by 1.12 eV at most, and only a higher one for 25. It found one for 1 of the 2 that had none.", "In 14 random cases with no spin in the narrower cells, VASP's r²SCAN+rVV10 gave the saddles' heights over their two ends within 0.008 eV of this program's on average (1.0% of their mean size), and 0.04 eV at worst."], "search": "The learned potential PET-MAD relaxed 72 starts, and then 32 changes to the lowest. Another learned potential relaxed the lowest again. DFT relaxed 5 of the proposed structures.", "reaction": "CH3(g) → CH3*", "its_energy_eV": {"covered": {"rev-vdW-DF2": -1.79, "r²SCAN+rVV10": -1.68, "optB88-vdW": -1.76, "RPBE": -1.07, "range": "0.72 eV, 46% of their mean size (0.11 eV without RPBE)", "signs": "agree"}, "clean": {"rev-vdW-DF2": -1.84, "r²SCAN+rVV10": -1.68, "optB88-vdW": -1.8, "RPBE": -1.34}}, "rise_from_the_clean_face_eV": {"rev-vdW-DF2": 0.05, "r²SCAN+rVV10": 0.0, "optB88-vdW": 0.04, "RPBE": 0.27, "range": "0.27 eV, of values near zero (0.05 eV without RPBE)", "signs": "too near zero to tell"}, "in_rev-vdW-DF2": {"bonded": "C to 1 Ru", "bonded_on_the_clean_face": "C to 1 Ru", "bonds_to_the_slab_Å": {"C1–Ru(s)": [2.2]}, "own_bonds_Å": {"C1–H2": 1.1, "C1–H3": 1.09, "C1–H4": 1.09}, "bader_charge_e": -0.2, "bader_charges_e": {"C1": -0.21, "H2": -0.0, "H3": 0.01, "H4": 0.0}, "work_function_eV": {"the_layer_alone": 5.3, "with_it": 5.26}, "wavenumbers_cm-1": "135 193 217 412 700 709 1152 1407 1412 2961 3044 3077", "to_the_nearest_spectators_Å": ["H3–F(l) 2.59", "H4–F(l) 2.64", "C1–P(l) 3.49"], "structure_Å": "C1 0.00 0.00 2.04; H2 0.61 0.87 2.32; H3 -1.00 0.13 2.47; H4 0.47 -0.90 2.46; Ru(s) -0.16 -0.19 -0.14; F(l) -2.26 2.33 2.99; F(l) 3.02 -1.30 2.98; P(l) -2.03 -2.83 2.22"}, "run_times": ["a search for a fragment's layers with the learned potential PET-MAD (96 atoms): 1,677 s on 16 vCPUs (AMD EPYC).", "anneals by molecular dynamics, and relaxations with a learned potential, and not DFT (76 atoms): 158 s on one shared H100.", "relaxations with a learned potential, and not DFT, 2 runs (76 to 80 atoms): 1 to 2 s each on one shared H100.", "rev-vdW-DF2 relaxation of a slab in our DFT code, 10 runs (76 to 80 atoms): 56 to 201 s each on 16 vCPUs (AMD EPYC, Intel Xeon).", "rev-vdW-DF2 single point on a slab in our DFT code, with a search for lower electronic states, 4 runs (76 to 80 atoms): 17 to 351 s each on 16 vCPUs (AMD EPYC, Intel Xeon).", "a search for a fragment's poses with the learned potential PET-MAD (68 atoms): 98 s on 16 vCPUs (AMD EPYC).", "a search for a fragment's poses among spectators with the learned potential PET-MAD (80 atoms): 284 s on 16 vCPUs (AMD EPYC).", "r²SCAN+rVV10 single point on a slab in our DFT code, with a search for lower electronic states, 2 runs (76 to 80 atoms): 152 to 290 s each on 16 vCPUs (AMD EPYC, Intel Xeon).", "optB88-vdW single point on a slab in our DFT code, with a search for lower electronic states, 2 runs (76 to 80 atoms): 38 to 138 s each on 16 vCPUs (AMD EPYC, Intel Xeon).", "RPBE single point on a slab in our DFT code, with a search for lower electronic states, 2 runs (76 to 80 atoms): 27 to 33 s each on 16 vCPUs (AMD EPYC).", "rev-vdW-DF2 force constants of an adsorbate by finite differences in our DFT code (80 atoms): 489 s on 16 vCPUs (Intel Xeon)."]}